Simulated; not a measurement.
{"property": "binding of a point defect to a dislocation", "host": "GaAs", "host_structure": "zinc-blende", "dislocation": "Lomer edge dislocation", "burgers_vector": "1/2⟨110⟩, 4.01 Å long", "line": "⟨110⟩", "glide_plane": "{001}", "core": "As core", "form": "5/7 ring (rings as seen along the line)", "defect": "Au in place of Ga", "series": ["Substitutes for Ga, and its vacancy, at the Lomer edge dislocation (As core) in GaAs, by defect", "Au in place of Ga at the dislocations of GaAs, by dislocation"], "definition": "The defect's energy in the perfect crystal less that at its best place found at the core, each over the same cell without it, so that a positive value means attraction. The defect is defined by the atoms added and removed, and may take any shape. The main value has the Fermi level 47% of the way up each method's own gap, which is about as near to the middle as the clean cores stay neutral in HSE06, and on each side the charge that HSE06 makes stable there, among those found. The cores' own bands keep their filling.", "cell": "A periodic cell of 560 atoms, 16.0 Å long along the line, has two straight dislocations of opposite sign. Each lies 20 Å from the nearest other, and the cell was strained to cancel its mean stress, except along the line. The two cores are chemically unlike, and can carry opposite charges, which shifts each one's electrostatic potential. One dislocation takes the defect.", "method": "Plane-wave PAW DFT in our DFT code, at 0 K, with no vibrations or spin–orbit coupling. Every run has a cutoff of 330 eV (the middle of its fade, and below the program's default for many elements), with our DFT code's larger frozen core for As, and Gaussian smearing of 0.01 eV. r²SCAN relaxed the structures, at its own lattice. The values in HSE06 and a dielectric-dependent r²SCAN hybrid (8.6% exact exchange, which is 1/ε∞ in r²SCAN) are single points on those. Each supercell's energy follows our DFT code's search for lower electronic states, magnetic ones included. The reference is a perfect supercell of 576 atoms with the same length along the line. Forces are under 0.02 eV/Å, at the k-point (¼, ¼, ¼). Charged cells have Kumagai and Oba's correction, with r²SCAN's static permittivity (a mean of 13.7), and the two cells are aligned by the potential at the atoms farthest from the cores. A charge counts only where our own test finds its carriers bound to the defect, and not spread through the cell or along a core. A carrier that only a hybrid's own relaxation would trap is missed.", "search": "At the core the learned potential PET-MAD made 56 relaxations, from unlike sites and from random leaps. At each charge of the main search another learned potential relaxed 36 starts. DFT relaxed 12 structures: the lowest of those and some sites picked for their strain or bonding, and at other charges its own lowest and some with a bond opened. The perfect crystal was searched likewise, with 9 in DFT.", "known_errors": "This kind of calculation missed its small check against measurements. In Si, r²SCAN binds neutral O 44% and neutral B 90% more strongly than measured, and neutral Au 53% more weakly, though measurements average over sites. A weaker check of sites, mostly against images of nitride alloys, passed with 9 of 10: in eight cases in GaN, AlN and diamond (four from one experiment) r²SCAN puts the solute on the observed side of the core, as its size alone would, and in GaN it picks the dislocation that gathers more Al, but not the one that gathers more Mg. Binding energies in other hosts, and the charge levels, are unchecked. In 15 repeats, a cell with 1.8 times the atoms changed r²SCAN's binding by 0.025 eV (3%) on average, and by up to 0.08 eV (20%) for a charged dopant in GaAs. In 5, a longer line changed it by 0.016 eV (1%) on average. In 29 random cases, two searches from different seeds, one twice as wide and neither with exchanges of atoms, gave main values within 0.05 eV in 25. For a vacancy and an interstitial in SiC they differed by 0.6 and 0.7 eV (19 and 66%). In 6 cases the energy at some charge differed by over 0.1 eV, so the other charges and the levels are less sure. On 67 bindings in 14 semiconductors, r²SCAN in VASP differed by 0.024 eV (2%) on average, and at most by 0.18 eV (43%), for Cu in InP. That leaves out five in which VASP ended in another spin state, and those in which it gave no value. In 58 tests of r²SCAN, PBEsol and RPBE on small cells, these settings gave forces within 0.5% of those at 600 eV with the default cores.", "doubts": ["A charged defect's binding here includes the electrostatic potential of a charged line, which depends on the distance to the other core, and in a real crystal on its screening.", "Some of these results are doubtful; see the notes after them."], "charge": {"at_the_core": -2, "in_the_perfect_crystal": -1}, "binding_energy_eV": {"r²SCAN": 1.65, "HSE06": 1.75, "dielectric-dependent r²SCAN hybrid": 1.73}, "agreement": "All find attraction. They span 0.10 eV, or 6% of their mean size.", "by_charge": {"+3": {"r²SCAN at the core": "not calculated", "r²SCAN in the perfect crystal": "leaves holes in a band"}, "+2": {"r²SCAN at the core": "not calculated", "r²SCAN in the perfect crystal": "4 As at 2.50 Å, 0.0 μB, and metastable, as freeing carriers to a band gains 0.08 eV"}, "+1": {"r²SCAN at the core": "not calculated", "r²SCAN in the perfect crystal": "4 As at 2.49–2.52 Å, 1.0 μB"}, "0": {"r²SCAN at the core": "4 As at 2.43–2.44 Å, 0.0 μB, and metastable, as freeing carriers to a band gains 0.87 eV", "r²SCAN in the perfect crystal": "4 As at 2.49–2.51 Å, 0.0 μB"}, "−1": {"r²SCAN at the core": "4 As at 2.43–2.45 Å, 1.0 μB, and metastable, as freeing carriers to a band gains 1.31 eV", "r²SCAN in the perfect crystal": "4 As at 2.49–2.51 Å, 1.0 μB"}, "−2": {"r²SCAN at the core": "4 As at 2.56–2.62 Å, 0.0 μB", "r²SCAN in the perfect crystal": "4 As at 2.49 Å, 0.0 μB", "binding_eV": {"r²SCAN": 1.76, "HSE06": 1.81}}}, "charge_levels": {"about": "Transitions between the charges that count, in eV above the perfect crystal's valence edge, so with no shallow, hydrogen-like ones. HSE06 has only the charges that r²SCAN makes stable in or near its gap, at the core or in the crystal. The core's are given only within the window in which the clean core stays neutral, as judged by the clean array's bands and by opening a bond to trap two carriers.", "r²SCAN": {"crystal's_gap": 0.96, "in_the_perfect_crystal": {"+1/0": 0.02, "0/−1": 0.27, "−1/−2": 0.57}, "window": [0.24, 0.37], "at_the_core": "none found", "binding_eV_with_the_Fermi_level_at_the_window's_ends": [1.41, 1.57]}, "HSE06": {"crystal's_gap": 1.36, "in_the_perfect_crystal": {"+1/0": 0.02, "0/−1": 0.36, "−1/−2": 0.7}, "window": [0.28, 0.69], "at_the_core": "none found", "binding_eV_with_the_Fermi_level_at_the_window's_ends": [1.31, 1.8]}}, "by_place": {"about": "r²SCAN's binding at each unlike place that it relaxed, with the charge 0 there and in the perfect crystal. It leaves out 4 where the defect didn't hold that charge or the other dislocation changed, which may be lower. ", "columns": ["x from the core's middle (Å)", "y", "the clean site's volume (% over the crystal's)", "nearest atoms", "binding (eV)"], "rows": [[9.9, 8.0, 0.0, "4 As at 2.49–2.51 Å", 0.33, "between the dislocations"], [0.0, 5.7, -8.6, "4 As at 2.43–2.44 Å", 0.06]]}, "structures_in_r²SCAN": {"about": "Of the main states. Atoms are given in Å from the guest, with z along the line, and at the core y normal to {001}. The crystal's nearest neighbours are 2.45 Å apart. A Löwdin charge depends on its basis, and suits only a comparison of the two places.", "clean_core": {"period_ang": 4.01, "in_8.02_ang_of_line": {"rings_of_3_4_5_or_7_atoms": {"5": 4, "7": 4}, "atoms_without_their_four_usual_neighbours": {"As bonded to 1 As and 3 Ga": 4}}, "shortest_and_longest_bonds_ang": {"Ga–As": [2.36, 2.66], "As–As": [2.49, 2.49]}, "least_and_greatest_bond_angle_deg": [93, 127]}, "at_the_core": {"ang_from_the_core's_middle": 3.1, "side": "away from the extra half-plane (stretched)", "clean_site's_Voronoi_volume_percent_over_the_crystal's": 18.9, "clean_site's_neighbours": {"As": 4}, "electron's_potential_energy_at_the_clean_site_over_the_far_atoms'_eV": -0.63, "nearest_atoms": "4 As at 2.56–2.62 Å", "ang_off_its_site": 0.15, "host_atoms_that_moved_over_0.3_bonds": 0, "Lowdin_charge_e": 0.58, "moment_added_to_the_cell_muB": 0.0, "charge_correction_eV": 0.21, "atoms": ["Au 0.00 0.00 0.00", "As -0.01 -1.65 1.97", "As 0.00 -1.64 -1.97", "As 2.32 1.20 0.00", "As -2.32 1.20 0.00", "Ga -0.01 -0.23 3.97", "Ga 0.00 -0.23 -3.98", "Ga 1.99 -3.15 2.02", "Ga 2.75 2.57 1.96", "Ga 1.99 -3.15 -2.03", "Ga -2.00 -3.15 -2.03", "Ga -2.00 -3.15 2.02", "Ga 2.75 2.57 -1.97", "Ga -2.75 2.57 -1.97", "Ga -2.76 2.57 1.96", "Ga 4.28 -0.27 0.00", "Ga -4.29 -0.27 0.00"]}, "in_the_perfect_crystal": {"nearest_atoms": "4 As at 2.49–2.51 Å", "ang_off_its_site": 0.02, "host_atoms_that_moved_over_0.3_bonds": 0, "Lowdin_charge_e": 0.67, "moment_added_to_the_cell_muB": 1.0, "guest's_Hirshfeld_moment_muB": 0.2, "charge_correction_eV": 0.06, "atoms": ["Au 0.00 0.00 0.00", "As 0.09 2.49 -0.02", "As -2.32 -0.92 -0.02", "As 1.16 -0.82 2.06", "As 1.14 -0.81 -2.08", "Ga -1.09 3.25 1.97", "Ga -3.43 -0.05 1.96", "Ga -1.10 3.26 -1.99", "Ga -3.44 -0.05 -1.99", "Ga 3.44 -0.01 -2.02", "Ga 1.16 -3.24 -2.02", "Ga 3.45 -0.02 2.02", "Ga 1.16 -3.25 2.02", "Ga 0.04 -0.03 4.04", "Ga 0.03 -0.02 -4.06", "Ga 2.35 3.32 -0.01", "Ga -2.35 -3.32 -0.01"]}}, "notes_on_the_results": {"doubts": ["In r²SCAN the clean cell would itself take up charge at that Fermi level, so the neutral line isn't the true reference there.", "So whatever happens over about 5 Å from a core may owe more to the cell than to a lone dislocation."]}, "run_times": ["r²SCAN relaxation of the host alone in the dipole's cell, with a search for lower electronic states, in our DFT code (560 atoms): 49 s on one H200.", "a search of a defect's sites and shapes, with the learned potential PET-MAD, 2 runs (560 to 576 atoms): 164 to 212 s each on 16 vCPUs (Intel Xeon).", "r²SCAN relaxation of the defect in the dipole's cell, with a search for lower electronic states, in our DFT code, 12 runs (560 atoms): 57 to 148 s each on one H100.", "relaxations with a learned potential, and not DFT, 10 runs (560 to 576 atoms): 4 to 8 s each on one shared H100.", "HSE06 single point of the defect in the dipole's cell, with a search for lower electronic states, in our DFT code (560 atoms): 157 s on one H100.", "HSE06 single point of the host alone in the dipole's cell, with a search for lower electronic states, in our DFT code (560 atoms): 83 s on one H200.", "r²SCAN relaxation of carriers that the clean core traps, in the dipole's cell, with a search for lower electronic states, in our DFT code (560 atoms): 52 s on one H100.", "r²SCAN relaxation of carriers that the clean core traps, in the dipole's cell, with a search for lower electronic states, in our DFT code (560 atoms): 59 s on one H200.", "dielectric-dependent r²SCAN hybrid single point of the defect in the dipole's cell, with a search for lower electronic states, in our DFT code (560 atoms): 126 s on one H100.", "dielectric-dependent r²SCAN hybrid single point of the host alone in the dipole's cell, with a search for lower electronic states, in our DFT code (560 atoms): 116 s on one H200.", "r²SCAN relaxation of the host alone in the perfect supercell, with a search for lower electronic states, in our DFT code (576 atoms): 41 s on one H100.", "r²SCAN relaxation of the defect in the perfect supercell, with a search for lower electronic states, in our DFT code, 9 runs (576 atoms): 65 to 226 s each on one H100.", "HSE06 single point of the defect in the perfect supercell, with a search for lower electronic states, in our DFT code, 5 runs (576 atoms): 120 to 386 s each on one H100.", "HSE06 single point of the host alone in the perfect supercell, with a search for lower electronic states, in our DFT code (576 atoms): 87 s on one H200.", "dielectric-dependent r²SCAN hybrid single point of the defect in the perfect supercell, with a search for lower electronic states, in our DFT code (576 atoms): 200 s on one H100.", "dielectric-dependent r²SCAN hybrid single point of the host alone in the perfect supercell, with a search for lower electronic states, in our DFT code (576 atoms): 114 s on one H200."]}